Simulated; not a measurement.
{"formula": "Rb3CaSn2Br9", "space_group": "P-3m1", "property": "effective masses", "method": {"name": "r²SCAN+rVV10 without spin–orbit coupling or phonons, as the bare bands' conductivity masses, averaged over each edge's carriers at 300 K", "program": "The DFT code and BoltzTraP2 26.3.1", "known_error": "In our tests against HSE06 with spin–orbit coupling, r²SCAN's mean masses were 8% off for the electrons of 12 semiconductors and 13% off for the holes of nine, which were mostly too light."}, "notes": ["A carrier's mass is the harmonic mean over directions.", "The distance to the next band is the least at one k-point, among the states within 0.1 eV of the edge.", "Spin–orbit coupling on its heavy atoms can change the masses markedly.", "The remaining notes are on the crystal's structure and ground state.", "The gap of a halide in r²SCAN+rVV10 is typically 25 to 35% too narrow, by our tests.", "With spin–orbit coupling a gap in r²SCAN+rVV10 is usually too narrow, so it needn't be nearer the real one than the gap without."], "values": {"electron_mass_mₑ": 0.49, "electron_masses_by_direction_mₑ": {"in the ab plane": 0.43, "along c": 0.68}, "electron_density_of_states_mass_mₑ": 0.45, "effective_density_of_conduction_states_at_300_K_per_cm3": 7.6e+18, "conduction_bottom_at": "Γ", "distance_to_the_next_conduction_band_eV": 0.15, "hole_mass_mₑ": 0.51, "hole_masses_by_direction_mₑ": {"in the ab plane": 0.59, "along c": 0.41}, "hole_density_of_states_mass_mₑ": 0.48, "effective_density_of_valence_states_at_300_K_per_cm3": 8.4e+18, "valence_top_at": "Γ", "distance_to_the_next_valence_band_eV": 1.85}, "structure": {"cell": {"a": 8.095, "c": 9.962}, "sites": [["Rb", "1a", 0, 0, 0], ["Rb", "2d", "1/3", "2/3", 0.3521], ["Ca", "1b", 0, 0, 0.5], ["Sn", "2d", "1/3", "2/3", 0.8336], ["Br", "3e", 0.5, 0, 0], ["Br", "6i", 0.165, 0.835, 0.6622]], "relaxed_in": "r²SCAN+rVV10", "starting_structure": "a calculated one from the Alexandria database"}, "ground_state": {"method": "r²SCAN+rVV10", "program": "dft", "energy_above_hull_meV_per_atom": 72, "magnetic_order": "none"}, "run_times": {"this_property": ["r²SCAN+rVV10 single point with band energies, 5 runs (15 atoms, 18 k-points): from 11 s (bands at 19 k-points) to 26 s (bands at 320 k-points) on 16 vCPUs (Intel Xeon), summing to 1.8 min.", "BoltzTraP2, band interpolation and Boltzmann transport (15 atoms, 4 bands, 166 irreducible k-points): 2 s on 4 vCPUs (AMD EPYC).", "Together these used 28 vCPU-minutes."]}}